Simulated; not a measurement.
{"formula": "CsSnCl3", "space_group": "Pm-3m", "property": "relaxed structure and ground state", "method": {"name": "optB86b-vdW", "program": "VASP 6.6.1", "in_general": "The crystal is relaxed with density functional theory in VASP, a plane-wave PAW code, using optB86b-vdW, a nonlocal van der Waals functional, with spin. DFT starts from a learned potential's guess (PET-MAD or PET-OMat) where that lies near the starting structure, and from the starting structure too where the guess goes far. A few collinear magnetic orders are tried wherever a moment survives, and the relaxation keeps the starting symmetry unless such an order lowers it. All this is at 0 K, for perfectly ordered crystals, without zero-point energy, spin–orbit coupling or a Hubbard U. VASP gives the energies, forces and stresses, and our own optimiser moves the atoms and the cell, with the stress corrected for the finite cutoff."}, "values": {"volume_Å3_per_atom": 34.01, "density_g_per_cm3": 3.5, "formation_energy_eV_per_atom": -1.648, "band_gap_eV": 0.78, "least_direct_gap_eV": 0.78, "magnetic_order": "none"}, "structure": {"cell": {"a": 5.54}, "sites": [["Cs", "1a", 0, 0, 0], ["Sn", "1b", 0.5, 0.5, 0.5], ["Cl", "3c", 0, 0.5, 0.5]], "relaxed_in": "optB86b-vdW", "starting_structure": "a calculated one from the Materials Project", "before_relaxation": {"space_group": "Pm-3m", "cell": {"a": 5.565}, "sites": [["Cs", "1a", 0, 0, 0], ["Sn", "1b", 0.5, 0.5, 0.5], ["Cl", "3c", 0, 0.5, 0.5]]}}, "notes_on_the_results": {"notes": ["Relaxed CsSnCl₃: space group Pm-3m, 5 atoms in the primitive cell, 34.01 Å³ per atom, 3.50 g/cm³", "Neighbours: Cs has 12 Cl at 3.92 Å [CsCl₁₂ cuboctahedron]. Sn has 6 Cl at 2.77 Å [SnCl₆ octahedron]. Cl has 2 Sn at 2.77 Å (180° apart) and 4 Cs at 3.92 Å.", "Formation energy: −1.648 eV per atom, from bcc Cs (space group Im-3m), white Sn (space group I4_1/amd; optB86b-vdW puts this form 23 meV per atom lower than grey Sn) and Cl₂ molecules.", "Magnetism: no moments survive from a start with parallel spins.", "Band gap (optB86b-vdW): 0.78 eV, direct, at R."]}, "run_times": {"this_calculation": ["VASP, optB86b-vdW single point (5 atoms, 32 k-points, spin-polarised, light settings): 29 s on 16 vCPUs (Intel Xeon).", "The learned potential PET-OMat, finite-difference Hessian to precondition DFT's relaxation, 2 runs (5 atoms): 6 to 7 s each on 4 vCPUs (AMD EPYC).", "VASP, optB86b-vdW relaxation, 2 runs (5 atoms, 3 steps): 54 s (54 k-points) and 90 s (108 k-points) on 16 vCPUs.", "VASP, optB86b-vdW single point with band energies (5 atoms, 54 k-points, bands at 48 k-points): 31 s on 16 vCPUs (AMD EPYC).", "Together these used 55 vCPU-minutes."]}}